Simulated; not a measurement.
{"material": "amorphous Zn₇₄Mg₁₅Ge₁₁ oxide", "nominal_atomic_percent": {"Ge": 5.21, "Mg": 7.11, "O": 52.61, "Zn": 35.07}, "how_its_cells_were_made": "The learned potential PET-MAD-S 1.6 cooled 6 melts of about 99 atoms (starting temperature 2400 to 2600 K) at 52 to 56 K/ps, with its pressure corrected to DFT's, to 45% of their starting temperature, and then to 300 K in a few ps. VASP, in r²SCAN+rVV10 without spin, then relaxed each glass's atoms and volume at 0 K. Springs kept the hot anions from pairing. So fast a quench leaves more disorder than a real glass has, and the composition may really crystallise or unmix.", "cell": "Number 3 of 6. One cell's values scatter about the glass's.", "atoms_in_the_cell": {"Ge": 5, "Mg": 7, "O": 52, "Zn": 35}, "structure": {"method": "A learned potential's quench, last relaxed in r²SCAN+rVV10 by our DFT code.", "cubic_cell_side_angstrom": 10.615, "positions_angstrom": {"Ge": [[5.42, 5.54, 4.91], [10.5, 4.22, 8.21], [9.0, 5.8, 1.49], [4.27, 0.47, 3.1], [4.35, 1.42, 8.73]], "Mg": [[4.6, 10.02, 0.53], [1.38, 5.25, 0.91], [1.36, 9.96, 3.9], [8.57, 6.51, 4.69], [7.98, 3.56, 6.09], [6.16, 8.59, 5.49], [9.47, 1.33, 3.06]], "O": [[1.97, 8.25, 3.21], [4.81, 1.15, 1.6], [7.4, 9.72, 4.51], [10.56, 1.4, 1.04], [1.81, 6.38, 5.87], [2.55, 3.7, 1.56], [3.33, 2.07, 10.02], [7.06, 4.84, 7.5], [8.38, 7.84, 9.03], [9.38, 3.06, 7.55], [7.53, 6.07, 0.57], [8.19, 2.2, 4.34], [7.86, 0.98, 1.89], [6.64, 6.79, 4.95], [0.05, 9.06, 0.55], [5.33, 8.37, 10.35], [5.73, 0.87, 9.68], [9.59, 10.33, 6.77], [3.87, 10.53, 7.94], [7.73, 2.95, 10.13], [0.45, 2.37, 3.7], [2.48, 6.77, 0.27], [2.53, 0.69, 3.07], [0.95, 0.86, 8.73], [10.12, 10.09, 3.42], [1.48, 3.8, 7.56], [4.43, 5.46, 6.4], [10.34, 6.22, 0.47], [0.33, 3.77, 9.9], [9.09, 6.9, 2.85], [7.94, 9.05, 1.26], [10.0, 5.87, 8.11], [1.06, 5.33, 3.02], [4.87, 9.43, 2.65], [6.82, 1.97, 6.77], [9.05, 4.1, 2.0], [4.88, 4.82, 9.92], [4.36, 2.77, 7.59], [4.25, 5.97, 3.64], [8.57, 0.39, 9.23], [5.96, 3.56, 1.66], [1.84, 0.08, 5.69], [2.7, 9.71, 0.14], [4.87, 0.85, 4.73], [6.54, 9.24, 7.22], [0.81, 8.39, 8.28], [4.2, 8.56, 5.38], [10.02, 7.7, 5.3], [6.13, 3.95, 4.76], [3.82, 7.54, 8.35], [3.14, 3.3, 4.88], [9.18, 4.81, 5.17]], "Zn": [[2.55, 4.6, 6.21], [7.16, 7.9, 10.6], [5.19, 8.95, 8.45], [0.93, 10.08, 7.3], [7.15, 3.22, 3.12], [6.54, 1.82, 0.76], [6.99, 9.94, 2.65], [4.22, 3.32, 0.73], [0.86, 6.86, 4.14], [0.31, 7.09, 6.9], [7.29, 1.81, 8.6], [2.42, 8.36, 9.35], [1.85, 1.89, 4.93], [8.87, 0.0, 0.45], [8.0, 6.21, 8.2], [9.64, 8.66, 2.19], [2.85, 4.56, 3.34], [3.75, 10.33, 6.03], [1.03, 0.11, 10.53], [10.28, 4.13, 3.85], [5.26, 4.55, 8.02], [9.31, 9.5, 5.08], [6.66, 4.48, 0.04], [5.0, 2.61, 5.73], [1.77, 2.59, 9.11], [3.4, 7.23, 6.55], [9.81, 1.26, 7.98], [1.5, 2.16, 2.03], [10.21, 7.69, 9.77], [1.82, 8.29, 1.29], [4.28, 6.64, 10.15], [9.48, 2.91, 0.35], [7.27, 0.81, 5.36], [3.87, 7.9, 3.54], [8.24, 9.51, 7.99]]}}, "density": {"method": "The volume that VASP's r²SCAN+rVV10 gave after the learned potential's quench.", "known_error": "It was 4% from the measured density (root mean square) in 45 oxide glasses and dense films.", "g_per_cm3": 5.07}, "thermal_conductivity": {"method": "Calculated by the harmonic theory of Allen and Feldman, in r²SCAN+rVV10 without spin, by our plane-wave PAW DFT code. That relaxed the cell's atoms again at its volume, to 0.003 eV/Å, and found its force constants by perturbation theory, at 500 eV and Γ. They were interpolated to 4×4×4 wavevectors, with the long-ranged forces of the Born charges. A mode's diffusivity sums its couplings to the others by the heat flux, and we gave that sum's delta function a Gaussian's standard deviation of 1 meV, which is four spacings of the lower half of the modes. The modes have Bose–Einstein statistics, and the structure is frozen at every temperature. Anharmonicity, the long free paths of sound waves, any electrons' heat and a film's interfaces are left out.", "known_error": "It usually reads low, and it failed its check on films. For about 55 bulk oxide glasses at room temperature, it gave a median 0.8 of the measured value, and 0.65 to 1.1 for eight in ten. About a quarter of those were measured as diffusivities, which we multiplied by our own heat capacities. For 19 oxide and nitride films the median was 0.8 too, but that range was 0.5 to 1.6, and it predicted the changes between one laboratory's films no better than assuming none. In–Zn and In–Ga–Zn oxides read 0.45 to 0.75, and no oxide of Hf or Zr could be checked. Other temperatures are nearly unchecked, and the cold values can be much lower still, as Si₃N₄'s was at 100 K.", "at_300_k_w_per_m_k": 0.74, "along_x_y_and_z_at_300_k_w_per_m_k": [0.718, 0.771, 0.73], "by_temperature_w_per_m_k": {"100 K": 0.449, "150 K": 0.571, "200 K": 0.65, "250 K": 0.703, "300 K": 0.74, "400 K": 0.784, "500 K": 0.807, "600 K": 0.821}}, "dielectric_response": {"method": "Perturbation theory in r²SCAN+rVV10 by our DFT code, on a shifted 2×2×2 mesh, with the ions' part from the harmonic modes at Γ. One soft mode can dominate that part in a cell.", "known_error": "These weren't themselves checked against measurements. In 356 oxide cells both constants were a median 2% above those of a method in VASP, whose static constant erred by about 25% against measured oxides. That one was 1.6 to 1.8 times too high for five of nine films with much La or Zr, and only 0.4 to 0.6 of the four highest measured constants, those of Nb₂O₅, SrTa₂O₆, LaLuO₃ and a bismuth borate.", "electronic_dielectric_constant": 3.81, "static_dielectric_constant": 11.2, "mean_born_charges_e": {"Ge": 3.17, "Mg": 2.03, "O": -1.96, "Zn": 2.06}}, "run_times": ["r²SCAN+rVV10 relaxation, perturbation theory with a field and Allen–Feldman sums in our DFT code (99 atoms): 570 s on 16 vCPUs (AMD EPYC)."]}